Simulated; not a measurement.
{"formula": "LaFe4Sb12", "space_group": "Im-3", "property": "orbital make-up of the electronic states", "method": {"name": "r²SCAN, with Löwdin's projections of the states", "program": "our DFT code", "known_error": "In our tests on 61 crystals, our DFT code and VASP agreed within 0.05 eV on a centre and 1 point on a share nine times in ten, but another choice of orbitals often changes a share by 10 to 60% of itself, and typically moves a centre by 0.1 eV, or by 0.3 for an early metal's d and 0.7 for a metal's p."}, "notes": ["Our DFT code projects the states on free atoms' orbitals, made orthogonal by Löwdin's method, and our own script averages over energy, so counts and shares are approximate.", "A shell's centre is the mean energy of the middle 80% of its filled states, over all its element's atoms, and its marks are the means around their 10% and 90% points. Its count includes its share of the bonds, so a formally empty shell has one too.", "Energies are from the Fermi level, and states are counted down to −12 eV, or −17 for La 5d, Sb 5s and Sb 5p. A shell may have gaps between its marks, so its centre is a mean and needn't be a level. Weight in a distant band can pull a mark far out, and the centre too.", "Densities of states are of both spins, and are converged to about 5%, except beside narrow peaks and in dips. Those at the Fermi level are averaged over about 0.1 eV, so beside a steep edge they take in its tail.", "The rest of the states lies in shells that aren't named, such as most elements' outer s, or in no orbital, as between the atoms. Most metals' empty p shells aren't projected on, so their neighbours' counts and shares take in part of that weight.", "The d shell of La is wide enough to take in part of the neighbours' states, so its weight in the filled states and at the Fermi level can be too high.", "The f shell of La is empty in the free atom, so its count is mixed in from other states, and its weight in the filled states and at the Fermi level depends much on the projection.", "These states are calculated without spin–orbit coupling, which would split Sb 5p.", "The remaining notes are on the crystal's structure and ground state.", "r²SCAN puts the magnetic metals Cr, Fe and Co too low in energy beside many of their compounds, so one that has been made can seem unstable, most of all where that element is among its competing phases.", "r²SCAN can give a metal moments that are too large, or that the real one lacks, and can choose the wrong order."], "structure": {"cell": {"a": 9.173}, "sites": [["La", "2a", 0, 0, 0], ["Fe", "8c", 0.25, 0.25, 0.25], ["Sb", "24g", 0, 0.1614, 0.3364]], "relaxed_in": "r²SCAN", "starting_structure": "a calculated one from the Materials Project"}, "values": {"filled_shells": {"La 5d": {"electrons_per_atom": 2.2, "centre_eV": -3.38, "lower_mark_eV": null, "upper_mark_eV": -0.6}, "La 4f": {"electrons_per_atom": 0.3, "centre_eV": -1.51, "lower_mark_eV": -5.0, "upper_mark_eV": -0.3}, "Fe 3d": {"electrons_per_atom": 7.1, "centre_eV": -1.65, "lower_mark_eV": -3.4, "upper_mark_eV": -0.5}, "Sb 5s": {"electrons_per_atom": 1.7, "centre_eV": -9.39, "lower_mark_eV": -11.6, "upper_mark_eV": -5.1}, "Sb 5p": {"electrons_per_atom": 3.3, "centre_eV": -3.19, "lower_mark_eV": -7.1, "upper_mark_eV": -1.0}}, "states_at_the_fermi_level_per_eV_per_atom": 0.23, "mean_states_per_eV_per_atom_in_ranges_from_the_fermi_level": {"−1.5 to 0 eV": 0.9, "−0.3 to 0 eV": 0.35, "0 to 0.3 eV": 0.18, "0 to 1.5 eV": 0.53}, "shares_at_the_fermi_level_percent": {"Fe 3d": 56, "Sb 5p": 28, "La 5d": 6, "Sb 5s": 3, "La 4f": 2, "the rest": 5}, "states_at_the_fermi_level_per_eV_per_atom_of_its_element": {"La 5d": 0.25, "La 4f": 0.082, "Fe 3d": 0.56, "Sb 5s": 0.01, "Sb 5p": 0.091}}, "ground_state": {"method": "r²SCAN", "program": "our DFT code", "energy_above_hull_meV_per_atom": 46, "magnetic_order": "antiferromagnetic"}, "notes_on_the_results": {"notes": ["Part of La 5d lies far down, among the s bands, which pull its lower mark down to −9.4 eV, so that isn't given as a value.", "Within 1.5 eV of the Fermi level the density of states, per eV and atom and averaged over about 0.1 eV, is highest (1.59) at −1.35 eV. It stays above half of that from −2.73 to −1.07 eV. Within 1.5 eV of the Fermi level it is lowest (0.033) at +0.40 eV."]}, "run_times": {"this_property": ["Our DFT code, r²SCAN single point with density of states (34 atoms, 4×4×4 k-mesh, 7×7×7 k-mesh for the density of states, spin-polarised): 96 s on 16 vCPUs (AMD EPYC)."]}}